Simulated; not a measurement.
{"formula": "SrCa2Au2", "space_group": "P4/mbm", "property": "plasma frequency and Fermi velocity", "method": {"name": "r²SCAN", "program": "The DFT code and BoltzTraP2 26.3.1", "known_error": "In our tests on 28 metals, its plasma frequencies missed the measured ones by 13% in the median and were mostly too high, most of all in the magnets Fe and FeSn, at 1.7 and 2.6 times the measured."}, "notes": ["BoltzTraP2 interpolated the bands from 1215 irreducible k-points. The sums over the Fermi surface are at 300 K, without spin–orbit coupling. The plasma frequency is Drude's, unscreened. All electrons are taken to have one mean free path λ, which isn't calculated. Correlations that make electrons heavier are left out."], "structure": {"cell": {"a": 8.164, "c": 4.293}, "sites": [["Sr", "2a", 0, 0, 0], ["Ca", "4h", 0.1556, 0.6556, 0.5], ["Au", "4g", 0.369, 0.869, 0]], "relaxed_in": "r²SCAN", "starting_structure": "a calculated one from the Alexandria database"}, "values": {"plasma_frequency_eV": 3.35, "rms_fermi_velocity_1e5_m_per_s": 4.02, "resistivity_times_mean_free_path_1e-16_ohm_m2": 19.1, "lowest_plasma_frequency_eV": 2.97, "highest_plasma_frequency_eV": 4.0, "resistivity_times_mean_free_path_along_best_axis_1e-16_ohm_m2": 14.3, "resistivity_times_mean_free_path_along_worst_axis_1e-16_ohm_m2": 23.0}, "ground_state": {"method": "r²SCAN", "program": "dft", "energy_above_hull_meV_per_atom": 54, "magnetic_order": "none"}, "notes_on_the_results": {"notes": ["The plasma frequency is 2.97 eV in the ab plane and 4.00 along c, with a root mean square of 3.35. On their own k-mesh, these sums have 0.76 states per eV and atom at the Fermi level.", "The resistivity times λ is 23.0 × 10⁻¹⁶ Ω m² in the ab plane and 14.3 along c, with a harmonic mean of 19.1."]}, "run_times": {"this_property": ["r²SCAN single point with band energies (10 atoms, 160 k-points, bands at 40 k-points): 24 s on 4 vCPUs (AMD EPYC).", "r²SCAN single point with band energies, 8 runs (10 atoms, 160 k-points): from 7 s (bands at 90 k-points) to 37 s (bands at 1,215 k-points) on 16 vCPUs (AMD EPYC), summing to 2.6 min.", "BoltzTraP2, band interpolation and Boltzmann transport, 5 runs (10 atoms, 5 bands): from 4 s (40 irreducible k-points) to 23 s (1,215 irreducible k-points) on 4 vCPUs (AMD EPYC), summing to 47 s.", "Together these used 47 vCPU-minutes."]}}